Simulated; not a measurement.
{"material": "amorphous Si₆₂Al₃₈ oxynitride with 43% N", "nominal_atomic_percent": {"Al": 15.26, "N": 25.73, "O": 34.11, "Si": 24.9}, "how_its_cells_were_made": "The learned potential PET-MAD-S 1.6 cooled 6 melts of about 97 atoms (starting temperature 4000 to 4300 K) at 87 to 94 K/ps, with its pressure corrected to DFT's, to 45% of their starting temperature, and then to 300 K in a few ps. VASP, in r²SCAN+rVV10 without spin, then relaxed each glass's atoms and volume at 0 K. Springs kept the hot anions from pairing. So fast a quench leaves more disorder than a real glass has, and the composition may really crystallise or unmix.", "cell": "Number 6 of 6. One cell's values scatter about the glass's.", "atoms_in_the_cell": {"Al": 15, "N": 25, "O": 33, "Si": 24}, "structure": {"method": "A learned potential's quench, last relaxed in r²SCAN+rVV10 by our DFT code.", "cubic_cell_side_angstrom": 10.215, "positions_angstrom": {"Al": [[7.47, 9.51, 7.97], [0.13, 6.66, 1.72], [4.85, 8.92, 6.2], [4.21, 6.22, 6.52], [5.71, 7.26, 9.29], [6.5, 9.98, 0.84], [5.69, 3.9, 4.63], [8.45, 5.74, 8.5], [2.36, 4.01, 0.67], [9.11, 3.97, 6.47], [1.36, 4.78, 7.29], [2.47, 8.08, 0.39], [2.62, 7.32, 3.55], [6.46, 0.81, 3.44], [8.09, 5.79, 3.98]], "N": [[5.51, 5.36, 8.73], [8.25, 9.73, 6.36], [5.62, 10.2, 7.35], [9.28, 2.78, 2.67], [3.01, 9.64, 1.21], [10.09, 4.39, 8.31], [3.01, 9.18, 3.95], [3.5, 4.91, 1.96], [7.66, 4.82, 7.18], [8.11, 4.71, 10.04], [7.61, 7.71, 8.77], [9.21, 2.13, 5.58], [4.41, 7.53, 2.62], [8.69, 7.21, 5.04], [2.77, 2.4, 1.58], [3.26, 3.94, 9.3], [6.08, 8.19, 4.99], [6.08, 6.3, 0.88], [2.69, 6.17, 7.63], [9.39, 2.11, 10.1], [6.26, 5.55, 3.84], [3.7, 6.76, 10.16], [0.56, 4.43, 0.85], [4.25, 1.28, 9.79], [3.99, 3.18, 4.27]], "O": [[7.9, 9.68, 3.7], [5.03, 4.72, 6.26], [1.8, 7.21, 1.85], [2.21, 1.29, 5.05], [0.49, 7.64, 6.98], [6.9, 2.5, 3.75], [7.87, 8.82, 1.11], [3.99, 1.86, 6.69], [9.38, 9.65, 9.37], [0.15, 5.3, 6.02], [9.77, 0.28, 1.88], [6.35, 2.8, 6.09], [9.79, 7.14, 0.1], [2.13, 3.6, 6.36], [4.91, 7.6, 7.42], [3.9, 6.67, 4.86], [5.66, 3.5, 0.56], [0.06, 0.97, 7.63], [5.32, 9.0, 9.9], [1.54, 0.93, 9.8], [7.39, 1.09, 1.72], [5.71, 2.87, 8.33], [6.91, 0.43, 9.39], [5.41, 10.07, 2.33], [9.52, 5.47, 2.81], [8.45, 4.27, 4.73], [2.78, 8.99, 6.49], [5.52, 0.59, 4.92], [9.68, 7.98, 2.68], [1.9, 8.49, 9.01], [1.5, 3.91, 3.39], [0.44, 9.83, 5.3], [1.26, 7.05, 4.55]], "Si": [[1.99, 7.86, 7.57], [0.06, 6.88, 5.56], [6.15, 4.2, 7.41], [8.48, 2.75, 4.19], [9.61, 0.59, 6.17], [3.04, 2.58, 5.58], [7.75, 8.61, 5.14], [5.49, 1.42, 6.32], [6.47, 4.86, 0.12], [3.95, 9.25, 2.54], [5.36, 6.95, 4.04], [2.82, 1.0, 0.61], [5.27, 0.2, 9.0], [3.09, 3.52, 2.9], [9.6, 3.87, 9.86], [0.16, 4.07, 2.48], [4.66, 2.93, 9.59], [3.74, 5.54, 9.0], [4.47, 6.22, 1.44], [2.07, 9.91, 5.12], [8.89, 9.27, 2.42], [8.93, 1.65, 1.46], [0.04, 0.87, 9.23], [8.73, 8.25, 9.94]]}}, "density": {"method": "The volume that VASP's r²SCAN+rVV10 gave after the learned potential's quench.", "known_error": "It was 4% from the measured density (root mean square) in 45 oxide glasses and dense films.", "g_per_cm3": 3.05}, "thermal_conductivity": {"method": "Calculated by the harmonic theory of Allen and Feldman, in r²SCAN+rVV10 without spin, by our plane-wave PAW DFT code. That relaxed the cell's atoms again at its volume, to 0.003 eV/Å, and found its force constants by perturbation theory, at 500 eV and Γ. They were interpolated to 4×4×4 wavevectors, with the long-ranged forces of the Born charges. A mode's diffusivity sums its couplings to the others by the heat flux, and we gave that sum's delta function a Gaussian's standard deviation of 1.7 meV, which is four spacings of the lower half of the modes. The modes have Bose–Einstein statistics, and the structure is frozen at every temperature. Anharmonicity, the long free paths of sound waves, any electrons' heat and a film's interfaces are left out.", "known_error": "It usually reads low, and it failed its check on films. For about 55 bulk oxide glasses at room temperature, it gave a median 0.8 of the measured value, and 0.65 to 1.1 for eight in ten. About a quarter of those were measured as diffusivities, which we multiplied by our own heat capacities. For 19 oxide and nitride films the median was 0.8 too, but that range was 0.5 to 1.6, and it predicted the changes between one laboratory's films no better than assuming none. In–Zn and In–Ga–Zn oxides read 0.45 to 0.75, and no oxide of Hf or Zr could be checked. Other temperatures are nearly unchecked, and the cold values can be much lower still, as Si₃N₄'s was at 100 K.", "cautions": ["Some of these results are doubtful; see the notes after them."], "at_300_k_w_per_m_k": 1.32, "along_x_y_and_z_at_300_k_w_per_m_k": [1.22, 1.36, 1.36], "by_temperature_w_per_m_k": {"100 K": 0.5, "150 K": 0.794, "200 K": 1.02, "250 K": 1.19, "300 K": 1.32, "400 K": 1.48, "500 K": 1.59, "600 K": 1.65}, "notes_on_the_results": {"cautions": ["In this cell, halving or doubling the Gaussian changes the value at 100 K by 13%."]}}, "dielectric_response": {"method": "Perturbation theory in r²SCAN+rVV10 by our DFT code, on a shifted 2×2×2 mesh, with the ions' part from the harmonic modes at Γ. One soft mode can dominate that part in a cell.", "known_error": "These weren't themselves checked against measurements. In 356 oxide cells both constants were a median 2% above those of a method in VASP, whose static constant erred by about 25% against measured oxides. That one was 1.6 to 1.8 times too high for five of nine films with much La or Zr, and only 0.4 to 0.6 of the four highest measured constants, those of Nb₂O₅, SrTa₂O₆, LaLuO₃ and a bismuth borate.", "electronic_dielectric_constant": 3.33, "static_dielectric_constant": 8.62, "mean_born_charges_e": {"Al": 2.84, "N": -2.28, "O": -1.93, "Si": 3.25}}, "run_times": ["r²SCAN+rVV10 relaxation, perturbation theory with a field and Allen–Feldman sums in our DFT code (97 atoms): 417 s on 16 vCPUs (AMD EPYC)."]}